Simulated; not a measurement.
{"formula": "Ba5Pd2Zn5", "space_group": "C2/m", "property": "optical response and colour of a metal", "method": {"name": "r²SCAN", "program": "dft", "known_error": "In our tests on 21 metals, its reflectance near 633 nm missed the measured one by 4 percentage points in the median, but by 19 to 28 in copper, TiN and AuAl₂, and in an earlier test by 38 in VN."}, "notes": ["The spectrum is that of independent particles, without local fields or spin–orbit coupling. The free electrons' damping isn't calculated, but taken as 0.1 eV. The transitions between bands are smeared by 0.1 eV, and their lifetimes, which would smooth peaks and dips, are left out.", "A reflectance is a flat surface's at normal incidence, and the colour is that of its mirror reflection in daylight. They and ε are means over polarisations. The film is free-standing and has that mean ε, and the sunlight is AM1.5G. The sphere is far smaller than the wavelength, and a value for a range is a mean over photon energy.", "The lowest plasmon is taken as the first energy at which ε₁ rises through zero with an ε₂ under 2, or under 5 if that zero is sharp. The strongest peak of energy loss can lie far higher."], "values": {"unscreened_plasma_energy_of_free_electrons_eV": 2.86, "least_unscreened_plasma_energy_over_polarisations_eV": 2.59, "polarisation_of_plasmon_and_onset": "in the direction in which the crystal conducts best", "lowest_plasmon_eV": 7.09, "interband_onset_eV": null, "reflectance_percent": {"450 nm": 46, "550 nm": 56, "633 nm": 64, "650 nm": 64}, "permittivity_at_633_nm": {"ε1": -8.4, "ε2": 10}, "interband_ε2": {"0.5 eV": 56, "0.75 eV": 43, "1 eV": 31, "1.25 eV": 23, "1.5 eV": 19, "2 eV": 9.2, "3 eV": 6.0, "5 eV": 3.2}, "plasmonic_quality_−ε1/ε2_at_633_nm": 0.84, "colour_CIELAB": {"L*": 80, "a*": 4, "b*": 11, "C*": 11}, "sunlight_absorbed_by_an_opaque_piece_percent": 39, "daylight_through_a_10_nm_film_percent": 46, "width_of_hyperbolic_range_eV": 0.0, "absorption_of_a_small_sphere_in_water_um2_per_um3": {"400 to 700 nm": 34, "700 to 1350 nm": 6.5}, "mean_interband_ε2_from_800_to_2500_nm": 33}, "structure": {"cell": {"a": 17.592, "b": 4.396, "c": 12.813, "beta": 130.18}, "sites": [["Ba", "2a", 0, 0, 0], ["Ba", "4i", 0.3122, 0, 0.4229], ["Ba", "4i", 0.3871, 0, 0.194], ["Pd", "4i", 0.3834, 0, 0.7399], ["Zn", "2c", 0, 0, 0.5], ["Zn", "4i", 0.0752, 0, 0.3147], ["Zn", "4i", 0.2941, 0, 0.8408]], "relaxed_in": "r²SCAN", "starting_structure": "a calculated one from the Alexandria database"}, "ground_state": {"method": "r²SCAN", "program": "dft", "energy_above_hull_meV_per_atom": 57, "magnetic_order": "none"}, "notes_on_the_results": {"notes": ["The free electrons' plasma energy is 2.86 eV (3.1 along b, 2.9 at 24° from a and 2.6 at 16° from c). The plasmon is given for light polarised in the direction in which the crystal conducts best. With the transitions between bands, the lowest plasmon lies at 7.09 eV, where that polarisation's ε₁ rises through zero and ε₂, with the free electrons' part, is 1.3.", "For light polarised in the direction in which the crystal conducts best, the ε₂ of the transitions between bands is already over 1 at 0.3 eV, the lowest energy that is looked at, so no onset is given. A clear window, in which it stays under 1 just above the plasmon, is looked for only where the plasmon lies under 5 eV.", "At 633 nm, by axis, ε is −11 + 13i along b, −9.2 + 8.6i at 22° from c and −5.1 + 7.8i at 63° from a. Depending on the polarisation, the reflectance runs from 57 to 67%, a contrast of 11 points by the unrounded values.", "The absorption of a small sphere of it in water has no strong, clear peak between 0.5 and 5 eV, but rises to 104 μm² per μm³ by 5 eV. The sphere's plasmon needs ε₁ near −3.5 and a small ε₂.", "From 4.39 eV to 5.17 eV, ε₁ is negative for one polarisation and positive for another, and that is the widest of several such stretches. But to count as hyperbolic it has to be larger in size than ε₂ in both, and no such range is 0.05 eV wide. Within that stretch it comes nearest at 4.84 eV, where ε is −2.0 + 2.8i at 22° from a and 0.73 + 3.7i at 62° from c."]}, "run_times": {"this_property": ["r²SCAN single point with independent-particle optics (12 atoms, 180 k-points, 212 bands, k·p interpolation between the k-points): 1.8 min on 16 vCPUs (AMD EPYC)."]}}